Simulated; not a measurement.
{"formula": "MnZn3", "space_group": "Pm-3m", "property": "electric field gradients and quadrupole couplings", "method": {"name": "r²SCAN", "program": "dft", "known_error": "In our tests on 74 crystals, none a known magnet or with a U, 83 quadrupole couplings lay typically 10% from the measured ones, but small ones can be far off, and in four salts with nearly degenerate d orbitals Fe's Mössbauer splittings were mostly 1.6 to 3 times too large."}, "notes": ["The gradients are for atoms at rest. Vzz is the tensor's principal value of largest size. A coupling is the size of eQVzz/h, for the isotope's tabulated quadrupole moment Q (Stone, IAEA, INDC(NDS)-0833, 2021).", "The remaining notes are on the crystal's structure and ground state.", "r²SCAN can give a metal moments that are too large, or that the real one lacks, and can choose the wrong order."], "caution": "Some of these results are doubtful; see the notes after them.", "structure": {"cell": {"a": 3.809}, "sites": [["Mn", "1a", 0, 0, 0], ["Zn", "3c", 0, 0.5, 0.5]], "relaxed_in": "r²SCAN", "starting_structure": "a measured one from the Crystallography Open Database"}, "values": {"sites": {"Mn": {"Vzz_1e21_V_per_m2": 0.63, "asymmetry": 0.0, "isotope": "55Mn", "quadrupole_coupling_size_MHz": 5.01, "highest_NQR_line_MHz": 1.5}, "Zn": {"Vzz_1e21_V_per_m2": 3.21, "asymmetry": 0.0, "Vzz_axis": "along ⟨100⟩", "isotope": "67Zn", "quadrupole_coupling_size_MHz": 9.47, "highest_NQR_line_MHz": 2.84}}}, "ground_state": {"method": "r²SCAN", "program": "dft", "energy_above_hull_meV_per_atom": 0, "magnetic_order": "antiferromagnetic"}, "notes_on_the_results": {"notes": ["At Mn, a coarser mesh of k-points may change the gradient by up to a quarter, or by 0.04 × 10²¹ V/m² where it is small.", "The gradients are those of the magnetic state, whose order, uneven filling of the orbitals or slight distortion can give a site a gradient or an asymmetry that the structure's symmetry forbids. Where it makes a site's atoms differ, the largest is given. Vzz runs from +2.39 to +3.21 at Zn. An NQR line leaves out the hyperfine field of that order, which would split it."]}, "run_times": {"this_property": ["r²SCAN single point with electric field gradients, 2 runs (8 atoms, spin-polarised): 16 s (1,584 k-points) and 35 s (3,564 k-points) on 16 vCPUs (Intel Xeon)."]}}